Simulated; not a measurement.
{"formula": "Zr2Ni2GaBi", "space_group": "I-42d", "property": "second-order optical susceptibility", "method": {"name": "r²SCAN perturbation theory to third order, for the electrons at low frequency with the ions held", "program": "The DFT code, with our own scripts for the figures over directions", "known_error": "The error of these figures isn't known, since our tests against measurement counted no such run."}, "notes": ["The response has local fields but no excitons, and keeps r²SCAN's own gap, which is about 0.6 eV on its k-mesh, though a mesh can miss the band edges.", "A direction in square brackets is a lattice vector's.", "If spin–orbit coupling, which this response leaves out, makes the real gap narrower than r²SCAN's is without it, the electrons' response is probably larger, and if it closes or inverts the gap these values don't hold.", "The remaining notes are on the crystal's structure and ground state.", "In an intermetallic compound, boride, carbide or silicide of a transition metal, the gap in r²SCAN can be too wide as well as too narrow."], "caution": "Some of these results are doubtful; see the notes after them.", "structure": {"cell": {"a": 6.074, "c": 12.105}, "sites": [["Zr", "8c", 0, 0, 0.2413], ["Ni", "8d", 0.2399, 0.25, 0.125], ["Ga", "4a", 0, 0, 0], ["Bi", "4b", 0, 0, 0.5]], "relaxed_in": "r²SCAN", "starting_structure": "a calculated one from the Open Quantum Materials Database"}, "values": {"powder_d_pm_per_V": null, "largest_d_with_pump_and_harmonic_polarised_alike_pm_per_V": null}, "ground_state": {"method": "r²SCAN", "program": "dft", "energy_above_hull_meV_per_atom": 0, "magnetic_order": "none"}, "notes_on_the_results": {"notes": ["This run failed a check, so its figures are only in these notes, as calculated, and aren't given as values. In r²SCAN the least direct gap is only 0.63 eV, under our limit of 0.7 eV, below which a response of third order depends strongly on the gap, and may not be converged.", "d = χ⁽²⁾/2 in pm/V, with x, y and z along a, b and c: d₁₄ = +293, and symmetry gives the rest.", "Kurtz and Perry's root mean square over orientations, as for a powder, is 248 pm/V. With the pump and its harmonic polarised alike, d reaches 338 pm/V, along [221].", "The electrons' refractive index at low frequency is 4.522 for light polarised across c and 4.530 along it. Miller's ratio, the powder's d over the cube of the mean susceptibility of 19.5, is 0.034 pm/V. The run bounds its own numerical error at 1.94 pm/V in an entry of d."]}, "run_times": {"this_property": ["r²SCAN DFPT Raman tensors and χ⁽²⁾ with their ground state (12 atoms, 4×4×4 k-mesh, 7×7×7 k-mesh for the density and further k-points of its own for the field's response): 8.5 min on 16 vCPUs (Intel Xeon)."]}}